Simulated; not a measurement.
{"molecule": "MoI3", "what": "How molybdenum triiodide ionises, takes up an electron and breaks into ions, in the gas", "formula": "I3Mo", "about": "Each species is calculated as one molecule in vacuum, in its lowest form found. Molecules are chosen to fill series, and some have never been made.", "series": ["The ions of MI3, in the gas", "The ions of MoX3, in the gas", "The ions of MoCl₃₋ₙIₙ, in the gas", "The ions of MoIₙ, in the gas", "Ions by the loss of I from MI3, in the gas", "Ions by the loss of X from MoX3, in the gas", "Ions by the loss of I from MoIₙ, in the gas"], "method": {"program": "PySCF 2.15.1, with density fitting. Our own code converges most of its orbitals, by direct minimisation, moves the atoms, and does some of its sums in a faster order.", "structures": "Relaxed in ωB97X-D3(BJ) and def2-TZVP (def2-SVP on C and H past 12 atoms), with core potentials beyond Kr, and with diffuse s and p functions for an anion. Differences of its forces gave the harmonic vibrations. Hirshfeld's charges and spins rest on spherical, spin-restricted Hartree–Fock atoms in their ground configurations, with fractional fillings.", "search": "A neutral's shapes, conformers and spins were searched with the learned potential OrbMol-v2, and then with DFT. Each ion was relaxed in its likely spins, first in def2-SVP, from the neutral's structure, from forms that the potential proposed and, with up to 8 atoms, from stretched and bent ones. It's the lowest form that any start reached, even if its bonds changed. Other isomers weren't searched for, and may lie lower.", "energies": "Differences of single points on those structures, with all electrons and scalar relativity (X2C), in x2c-TZVPPall with diffuse s, p and d functions (on H, x2c-TZVPall with a diffuse s). Each electronic state is the lowest found in ωB97X-D3(BJ), and the other methods start from it. Open shells are unrestricted, and so is a singlet where that was found to lower it. The main method is ωB97M-V, whose VV10 term is added after convergence, and B2GP-PLYP is a double hybrid. Each species has the spin that is lowest in ωB97M-V, unless all three other functionals put another lower. PBE0, and r²SCAN more so, tend to spread a hole or an extra electron too widely, which makes such ions too stable. An anion counts only if it holds its electron, in ωB97M-V and at its own structure, since the energy of one that doesn't depends on the basis.", "CCSD(T)": "On BHandHLYP's determinant of the same state, in x2c-QZVPPall with diffuse s to f functions (on H, x2c-TZVPPall with diffuse s and p). The empty orbitals are cut to the natural ones with fillings over about 10⁻⁴, and MP2 adds the rest. The valence is correlated, with the outer core of groups 1 to 12 and the filled d shell of groups 13 and 14. It isn't extrapolated to a complete basis.", "shared_terms": "Every method's value includes the same spin–orbit shift, from two-component X2C with Boettger's screening, in a split-valence basis, with 30% exact and 70% non-collinear Slater exchange, whose spin part is scaled where a transition metal's spin would otherwise change. In tests that scaling itself lowered a state by up to 0.14 eV (2% of an ionisation energy), and which states had it isn't recorded. The shift can also miss much of a degenerate level's lowering, which matters most in small radicals of heavy metals. Adiabatic values and thresholds are for 0 K, with the same unscaled zero-point energies. Vertical ones have none. An affinity is positive where the anion lies below the neutral.", "neutrals_whose_search_was_refined_in_PBE0-D3(BJ)_in_dft": ["MoI3", "MoI2"]}, "checks_against_measurements": ["On 24 measured vertical ionisation energies of transition metals' compounds (d⁰ and d¹⁰ halides and oxides, metallocenes and two carbonyls), ωB97M-V is off by a mean of 0.22 eV (2.3%), which passes the limit of 5% that was set beforehand, as do its trends. It had no case like this one, so this counts as unchecked.", "On 23 measured adiabatic ionisation energies of transition metals' compounds (small oxides, carbonyls, Cp compounds and three monofluorides), ωB97M-V is off by a mean of 0.22 eV (2.9%), which passes the limit of 5% that was set beforehand, as do its trends. It had no case like this one, so this counts as unchecked.", "On 36 measured adiabatic electron affinities of transition metals' compounds (mostly oxides and carbonyls, with only two halides), ωB97M-V is off by a mean of 0.20 eV (9.8%), which passes the limit of 12% that was set beforehand, as do its trends. It had no case like this one, so this counts as unchecked.", "On 14 measured vertical detachment energies (two thirds of them of metal halides' closed-shell anions), ωB97M-V is off by a mean of 0.13 eV (2.7%), but that is too few to judge. It gave no value for 1 more. Its mean signed error is -2.0%, and its largest is 0.22 eV. Its differences between related molecules are 17% off, and 5 of the 5 that are clearly not zero have the right sign. The other methods' mean errors are PBE0-D3(BJ) 11.1% on 14, r²SCAN-D4 15.0% on 14, B2GP-PLYP-D3(BJ) 5.4% on 14, CCSD(T) 1.2% on 14.", "On 16 measured thresholds of dissociative ionisation (of halomethanes, three hydrides and three carbonyls), ωB97M-V is off by a mean of 0.25 eV (2.1%), which passes the limit of 3% that was set beforehand, as do its trends. It had no case like this one, so this counts as unchecked.", "Vertical affinities and the other thresholds have no check of their own."], "check_of_the_search": "120 of these molecules, of up to 25 atoms, were drawn at random and calculated again from other starts, with twice the search. Of 63 main-group ones, 59 kept their ionisation energies and adiabatic affinity within 0.05 eV (about 0.5% of an ionisation energy), and in 1 a value changed by over 0.2 eV or only one search found the ion. Of 57 with a transition metal, 54 kept their ionisation energies and adiabatic affinity within 0.05 eV (about 0.5% of an ionisation energy), and in none a value changed by over 0.2 eV or only one search found the ion.", "check_in_a_second_code": "Psi4 1.11 repeated ωB97M-V's single points for 56 small molecules drawn at random, from its own first guess and with no search for the electronic state. Of 99 adiabatic ionisation energies and affinities, 88 agree within 0.02 eV (about 0.2% of an ionisation energy, or 1% of an affinity), and 9 differ by over 0.1 eV. In 8 of those Psi4's total energies are the higher, as they would be if it stopped in a higher state. The median difference is 0.3 meV. ", "doubts": ["ωB97X-D3(BJ)'s bonds from iodine to heavy atoms are often 1 to 2% shorter than PBE0-D3(BJ)'s, and probably too short and stiff. We estimate that this lowers every method's vertical affinity and detachment energy by about 0.05 eV for each iodine, and by up to 0.3 eV (10 to 17%) in SnI4.", "Some of these results are doubtful; see the notes after them."], "ionisation": {"vertical_ionisation_energy": {"eV": {"ωB97M-V": 8.52, "PBE0-D3(BJ)": 8.21, "r²SCAN-D4": 7.96, "B2GP-PLYP-D3(BJ)": 7.92, "CCSD(T)": 8.09}, "agreement": "They agree on its sign, and span 0.60 eV (7% of ωB97M-V's).", "of_which_eV": {"spin–orbit": -0.1}}, "adiabatic_ionisation_energy": {"eV": {"ωB97M-V": 8.49, "PBE0-D3(BJ)": 8.22, "r²SCAN-D4": 8.04, "B2GP-PLYP-D3(BJ)": 7.92, "CCSD(T)": 8.15}, "agreement": "They agree on its sign, and span 0.57 eV (7% of ωB97M-V's).", "of_which_eV": {"zero-point": 0.0, "spin–orbit": -0.06}}, "the_ion's_relaxation_from_the_neutral's_structure_in_ωB97M-V_eV": -0.07, "the_orbital_that_is_emptied_in_ωB97M-V": {"percent_on": {"Mo 4d": 60, "I 5p": 39}, "rms_radius_Å": 1.9, "without_that_electron_it_is_a": "triplet"}}, "attachment": {"vertical_electron_affinity": {"eV": {"ωB97M-V": 2.56, "PBE0-D3(BJ)": 2.4, "r²SCAN-D4": 2.27, "B2GP-PLYP-D3(BJ)": 2.26, "CCSD(T)": 2.39}, "agreement": "They agree on its sign, and span 0.30 eV (12% of ωB97M-V's).", "of_which_eV": {"spin–orbit": 0.0}}, "adiabatic_electron_affinity": {"eV": {"ωB97M-V": 3.15, "PBE0-D3(BJ)": 2.94, "r²SCAN-D4": 2.82, "B2GP-PLYP-D3(BJ)": 2.81, "CCSD(T)": 2.97}, "agreement": "They agree on its sign, and span 0.34 eV (11% of ωB97M-V's).", "of_which_eV": {"zero-point": 0.01, "spin–orbit": -0.03}}, "anion's_vertical_detachment_energy": {"eV": {"ωB97M-V": 3.43, "PBE0-D3(BJ)": 3.2, "r²SCAN-D4": 3.04, "B2GP-PLYP-D3(BJ)": 3.09, "CCSD(T)": 3.2}, "agreement": "They agree on its sign, and span 0.39 eV (11% of ωB97M-V's).", "of_which_eV": {"spin–orbit": -0.06}}, "the_ion's_relaxation_from_the_neutral's_structure_in_ωB97M-V_eV": -0.61, "the_extra_electron's_orbital_in_the_relaxed_anion_in_ωB97M-V": {"percent_on": {"Mo 4d": 58, "I 5p": 39}, "rms_radius_Å": 2.1, "without_that_electron_it_is_a": "quartet"}}, "breaking": {"a_threshold_is": "The least energy that an electron has to bring, for two parts at rest in their lowest forms. An ion can appear later than that, since no barrier or rate of breaking is calculated, and attachment happens only at the molecule's resonances, which aren't calculated either. A negative threshold means that the step gives out energy. To break a bond into neutrals or an ion pair, an electron usually has to excite the molecule first, which can take several eV more than the energy given. Only the breaks that are listed were calculated, and another, such as one within a ligand or the loss of H2 or HX, may need less.", "breaks": [{"parts": [{"species": "MoI2", "name": "molybdenum diiodide", "spins": {"MoI2": "quintet", "MoI2⁺": "quartet", "MoI2⁻": "sextet"}, "in_ωB97M-V_eV": {"adiabatic ionisation energy": 8.31, "adiabatic electron affinity": 2.91}}, {"species": "I", "name": "iodine atom", "spins": {"I": "doublet", "I⁺": "triplet", "I⁻": "singlet"}, "in_ωB97M-V_eV": {"adiabatic ionisation energy": 10.32, "adiabatic electron affinity": 2.92}}], "thresholds": [{"bond dissociation energy at 0 K": "MoI3 → MoI2 + I", "eV": {"ωB97M-V": 2.4, "PBE0-D3(BJ)": 2.61, "r²SCAN-D4": 2.66, "B2GP-PLYP-D3(BJ)": 2.79, "CCSD(T)": 2.56}, "agreement": "They agree on its sign, and span 0.39 eV (16% of ωB97M-V's).", "of_which_eV": {"zero-point": -0.02, "spin–orbit": -0.28}}, {"dissociative ionisation": "e⁻ + MoI3 → MoI2⁺ + I + 2 e⁻", "eV": {"ωB97M-V": 10.71, "PBE0-D3(BJ)": 10.73, "r²SCAN-D4": 10.66, "B2GP-PLYP-D3(BJ)": 10.73, "CCSD(T)": 10.62}, "agreement": "They agree on its sign, and span 0.11 eV (1% of ωB97M-V's).", "of_which_eV": {"zero-point": -0.02, "spin–orbit": -0.35}, "dissociation_energy_of_MoI3⁺_into_these_in_ωB97M-V_eV": 2.22}, {"dissociative ionisation": "e⁻ + MoI3 → MoI2 + I⁺ + 2 e⁻", "eV": {"ωB97M-V": 12.72, "PBE0-D3(BJ)": 12.97, "r²SCAN-D4": 13.05, "B2GP-PLYP-D3(BJ)": 13.06, "CCSD(T)": 12.82}, "agreement": "They agree on its sign, and span 0.34 eV (3% of ωB97M-V's).", "of_which_eV": {"zero-point": -0.02, "spin–orbit": -0.49}, "dissociation_energy_of_MoI3⁺_into_these_in_ωB97M-V_eV": 4.23}, {"dissociative attachment": "e⁻ + MoI3 → MoI2⁻ + I", "eV": {"ωB97M-V": -0.51, "PBE0-D3(BJ)": -0.25, "r²SCAN-D4": -0.13, "B2GP-PLYP-D3(BJ)": -0.01, "CCSD(T)": -0.36}, "agreement": "They leave its sign open, as one is within 0.05 eV of zero, and span 0.50 eV (98% of ωB97M-V's).", "of_which_eV": {"zero-point": -0.03, "spin–orbit": -0.24}, "dissociation_energy_of_MoI3⁻_into_these_in_ωB97M-V_eV": 2.64}, {"dissociative attachment": "e⁻ + MoI3 → MoI2 + I⁻", "eV": {"ωB97M-V": -0.53, "PBE0-D3(BJ)": -0.36, "r²SCAN-D4": -0.34, "B2GP-PLYP-D3(BJ)": -0.12, "CCSD(T)": -0.38}, "agreement": "They agree on its sign, and span 0.41 eV (77% of ωB97M-V's).", "of_which_eV": {"zero-point": -0.02, "spin–orbit": 0.03}, "dissociation_energy_of_MoI3⁻_into_these_in_ωB97M-V_eV": 2.62}, {"ion pair": "e⁻ + MoI3 → MoI2⁺ + I⁻ + e⁻", "eV": {"ωB97M-V": 7.78, "PBE0-D3(BJ)": 7.76, "r²SCAN-D4": 7.65, "B2GP-PLYP-D3(BJ)": 7.82, "CCSD(T)": 7.68}, "agreement": "They agree on its sign, and span 0.17 eV (2% of ωB97M-V's).", "of_which_eV": {"zero-point": -0.02, "spin–orbit": -0.04}}]}], "notes": ["In ωB97M-V the lowest dissociative ionisation here is e⁻ + MoI3 → MoI2⁺ + I + 2 e⁻, at 10.71 eV. It's the lowest in the other methods too.", "In ωB97M-V the lowest dissociative attachment here is e⁻ + MoI3 → MoI2 + I⁻, at -0.53 eV. It's the lowest in the other methods too."]}, "structures": [{"species": "MoI3", "spin": "quartet", "⟨S²⟩_in_ωB97M-V": 3.79, "spins_relaxed": ["doublet", "quartet"], "in_ωB97X-D3(BJ)": {"parts": [{"part": "Mo", "count": 1, "Hirshfeld_charge_e": 0.35, "Hirshfeld_spin": 2.74}, {"part": "I", "count": 3, "distances_Å": {"Mo–I": 2.549}, "Hirshfeld_charge_e": -0.12, "Hirshfeld_spin": 0.09}], "angles_degrees": {"I–Mo–I": [120]}, "zero_point_energy_eV": 0.056, "harmonic_wavenumbers_cm⁻¹": "33 46 47 180 300 300", "atoms_Å": "Mo 0.000 0.000 0.000; I -0.520 -0.165 -2.489; I 1.809 1.597 0.820; I -1.291 -1.431 1.668"}}, {"species": "MoI3⁺", "spin": "triplet", "⟨S²⟩_in_ωB97M-V": 2.04, "spins_relaxed": ["singlet", "triplet", "quintet"], "electronic_energies_of_other_low_spins_over_this_one_eV": {"singlet": {"ωB97M-V": 0.25, "PBE0-D3(BJ)": 0.3, "r²SCAN-D4": 0.23, "B2GP-PLYP-D3(BJ)": 0.23, "note": "This is a mixture of spins (⟨S²⟩ is 0.80 in ωB97M-V), so the pure singlet's gap may differ much."}}, "starts_relaxed": {"by the learned potential": 54, "by DFT": 21}, "in_ωB97X-D3(BJ)": {"parts": [{"part": "Mo", "count": 1, "Hirshfeld_charge_e": 0.52, "Hirshfeld_spin": 1.87}, {"part": "I", "count": 1, "distances_Å": {"Mo–I": 2.483}, "Hirshfeld_charge_e": 0.13, "Hirshfeld_spin": 0.13}, {"part": "I", "count": 2, "distances_Å": {"Mo–I": 2.468}, "Hirshfeld_charge_e": 0.18, "Hirshfeld_spin": -0.01}], "angles_degrees": {"I–Mo–I": [113, 114, 124]}, "zero_point_energy_eV": 0.059, "harmonic_wavenumbers_cm⁻¹": "25 27 55 216 300 328", "atoms_Å": "Mo 0.000 0.000 0.000; I -0.385 -0.391 -2.422; I 0.254 2.380 0.602; I -1.058 -1.701 1.443"}}, {"species": "MoI3⁻", "spin": "quintet", "⟨S²⟩_in_ωB97M-V": 6.02, "spins_relaxed": ["singlet", "triplet", "quintet"], "starts_relaxed": {"by the learned potential": 40, "by DFT": 11}, "in_ωB97X-D3(BJ)": {"parts": [{"part": "Mo", "count": 1, "Hirshfeld_charge_e": 0.19, "Hirshfeld_spin": 3.55}, {"part": "I", "count": 1, "distances_Å": {"Mo–I": 2.646}, "Hirshfeld_charge_e": -0.37, "Hirshfeld_spin": 0.15}, {"part": "I", "count": 2, "distances_Å": {"Mo–I": 2.687}, "Hirshfeld_charge_e": -0.41, "Hirshfeld_spin": 0.15}], "angles_degrees": {"I–Mo–I": [106, 107, 147]}, "zero_point_energy_eV": 0.046, "harmonic_wavenumbers_cm⁻¹": "24 42 57 142 233 240", "atoms_Å": "Mo 0.000 0.000 0.000; I -0.529 -0.179 -2.586; I 1.964 1.820 0.228; I -1.658 -1.711 1.245"}}], "notes_on_the_results": {"doubts": ["ωB97M-V is 0.43 eV from CCSD(T) for the vertical ionisation energy, so the main value is unsure.", "The spin–orbit shift, which is only rough for a transition metal's ions, is 0.49 eV for e⁻ + MoI3 → MoI2 + I⁺ + 2 e⁻ (and over 0.3 eV for 1 more threshold).", "In the reference determinant of B2GP-PLYP-D3(BJ), MoI3⁺ at the neutral's structure is a mixture of spins (⟨S²⟩ is 2.18, against 2.00 for a pure triplet), which makes B2GP-PLYP-D3(BJ) less sure."]}, "run_times": ["ωB97X-D3(BJ) relaxations of a neutral species, with its vibrations, and its single points in four functionals and with spin–orbit coupling, and its ions at that structure, its Hartree–Fock orbitals and its dipole in small fields, in PySCF (4 atoms): 756 s on 8 vCPUs (AMD EPYC).", "CCSD(T) in a quadruple-zeta basis, in PySCF, 6 runs (4 atoms): 753 to 1,332 s each on 16 vCPUs (AMD EPYC, Intel Xeon).", "search over the ions' shapes, conformers and spins, with the learned potential OrbMol-v2, 2 runs (3 to 4 atoms): 19 to 25 s each on 4 vCPUs (Intel Xeon).", "ωB97X-D3(BJ) relaxations of a cation, with its vibrations, and its single points in four functionals and with spin–orbit coupling, in PySCF (4 atoms): 1,772 s on 8 vCPUs (AMD EPYC).", "ωB97X-D3(BJ) relaxations of an anion, with its vibrations, and its single points in four functionals and with spin–orbit coupling, in PySCF (4 atoms): 1,820 s on 8 vCPUs (AMD EPYC).", "ωB97X-D3(BJ) relaxations of a neutral species, with its vibrations, and its single points in four functionals and with spin–orbit coupling, and its ions at that structure, its Hartree–Fock orbitals and its dipole in small fields, in PySCF, 2 runs (1 to 3 atoms): 43 to 843 s each on 4 vCPUs (AMD EPYC).", "CCSD(T) in a quadruple-zeta basis, in PySCF, 6 runs (3 atoms): 223 to 554 s each on 8 vCPUs (AMD EPYC, Intel Xeon).", "ωB97X-D3(BJ) relaxations of a cation, with its vibrations, and its single points in four functionals and with spin–orbit coupling, in PySCF, 2 runs (1 to 3 atoms): 61 to 900 s each on 4 vCPUs (AMD EPYC, Intel Xeon).", "ωB97X-D3(BJ) relaxations of an anion, with its vibrations, and its single points in four functionals and with spin–orbit coupling, in PySCF, 2 runs (1 to 3 atoms): 39 to 747 s each on 4 vCPUs (AMD EPYC, Intel Xeon).", "CCSD(T) in a quadruple-zeta basis, in PySCF, 3 runs (1 atoms): 11 to 45 s each on 4 vCPUs (AMD EPYC)."]}